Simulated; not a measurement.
{"formula": "Na2Se2O7", "space_group": "P-1", "property": "relaxed structure and formation energy", "method": {"name": "r²SCAN", "program": "dft", "known_error": "On oxides and halides in our tests, it missed measured formation enthalpies by 0.07 eV per atom and volumes by 1% on average. Its competing phases and elements may have used any of our builds. Put on one zero, their energies agreed within 0.13 meV per atom in nine of ten, but about one magnetic run in fifty ended in another state."}, "notes": ["A learned potential took the relaxation's first steps, and DFT finished it. No distortion of lower symmetry was looked for, except any that an order of spins or orbitals brings, so the crystal may be unstable against one.", "The hull is built from a list of measured and predicted phases of these elements, in the same method. Most of those were relaxed by a learned potential and then loosely by DFT, which in a few left the potential's cell as it was.", "A label such as Na1 counts that element's sites, in the structure's order.", "The formation energy is relative to bcc Na, trigonal Se and O₂ molecules.", "The gap in r²SCAN is typically 20 to 30% too narrow, by our tests."], "caution": "Some of these results are doubtful; see the notes after them.", "values": {"formation_energy_eV_per_atom": -1.155, "energy_above_hull_meV_per_atom": 0, "cohesive_energy_eV_per_atom": 3.62, "band_gap_eV": 3.85, "gap_is_direct": false, "least_direct_gap_eV": 3.94, "density_g_per_cm3": 3.41, "volume_Å3_per_atom": 14.0, "magnetic_order": "none", "dimensions_of_bonding": 3, "is_polar": false, "nearest_neighbours_Å": {"Se–O": 1.61, "Na–O": 2.35}, "neighbours": {"Na1": "6 O at 2.35 to 2.39 Å [NaO₆ octahedron, angles 79 to 103°]", "Na2": "6 O at 2.37 to 2.77 Å", "Se1": "4 O (2 at 1.62, 1 at 1.63 and 1 at 1.77 Å) [SeO₄ tetrahedron, angles 100 to 116°]", "Se2": "4 O (2 at 1.61, 1 at 1.62 and 1 at 1.83 Å)", "O1": "1 Se at 1.61 Å and 1 Na at 2.36 Å", "O2, O3, O4 and O6": "1 Se at 1.61 to 1.62 Å and 2 Na at 2.35 to 2.45 Å", "O5": "1 Se at 1.63 Å and 3 Na (1 at 2.39, 1 at 2.49 and 1 at 2.77 Å)", "O7": "2 Se at 1.77 and 1.83 Å (125° apart)"}, "shortest_distances_of_other_pairs_Å": {"Na–Na": 3.43}, "lowest_mixture_of_other_formulas": [{"formula": "Na2SeO4", "space_group": "Fddd", "share_of_atoms": 0.636, "formation_energy_eV_per_atom": -1.49, "structure_is_from": "the Materials Project"}, {"formula": "SeO2", "space_group": "P4_2/mbc", "share_of_atoms": 0.273, "formation_energy_eV_per_atom": -0.705, "structure_is_from": "the Materials Project"}, {"formula": "O2", "space_group": "C2/m", "share_of_atoms": 0.091, "formation_energy_eV_per_atom": -0.028, "structure_is_from": "the Materials Project"}], "energy_above_that_mixture_meV_per_atom": -12}, "measured": ["Measured on Na2Se2O7 (phase not stated): formation enthalpy -1327.1 kJ/mol, or -1.2504 eV/atom (single crystal, 298.15 K, from reaction with lead nitrate solution, solution calorimetry).", "Measured on Na2Se2O7 (phase not stated): formation enthalpy -1322 kJ/mol (single crystal, 298.15 K, calorimetry)."], "structure": {"cell": {"a": 6.974, "b": 6.96, "c": 7.053, "alpha": 82.28, "beta": 65.88, "gamma": 81.57}, "sites": [["Na", "2i", 0.2305, 0.3517, 0.3974], ["Na", "2i", 0.2449, 0.9293, 0.7653], ["Se", "2i", 0.2516, 0.8615, 0.2802], ["Se", "2i", 0.3058, 0.4033, 0.8627], ["O", "2i", 0.1468, 0.4239, 0.1019], ["O", "2i", 0.1329, 0.6904, 0.4489], ["O", "2i", 0.132, 0.9701, 0.1352], ["O", "2i", 0.2452, 0.2727, 0.7267], ["O", "2i", 0.3337, 0.0085, 0.3861], ["O", "2i", 0.4056, 0.6016, 0.7363], ["O", "2i", 0.4785, 0.7477, 0.0873]], "relaxed_in": "r²SCAN", "before_relaxation": {"source": "a calculated one from the Materials Project", "space_group": "P-1", "cell": {"a": 6.94, "b": 6.949, "c": 7.046, "alpha": 82.5, "beta": 65.27, "gamma": 82.05}, "sites": [["Na", "2i", 0.233, 0.35, 0.3957], ["Na", "2i", 0.2387, 0.9256, 0.7643], ["Se", "2i", 0.2542, 0.8592, 0.2758], ["Se", "2i", 0.2984, 0.4008, 0.8664], ["O", "2i", 0.1338, 0.4166, 0.1089], ["O", "2i", 0.1336, 0.686, 0.4453], ["O", "2i", 0.1358, 0.9667, 0.1291], ["O", "2i", 0.2443, 0.2685, 0.7249], ["O", "2i", 0.3334, 0.0085, 0.3846], ["O", "2i", 0.3997, 0.6019, 0.7421], ["O", "2i", 0.4856, 0.7466, 0.0819]]}}, "notes_on_the_results": {"notes": ["Through its 6 O, Na1 shares edges with 3 Na, and corners with 6 Se. Through its 6 O, Na2 shares edges with 4 Na, and corners with 6 Se. Through its 4 O, Se1 shares corners with 7 Na and 1 Se (Se–O–Se 125°). Through its 4 O, Se2 shares corners with 5 Na and 1 Se (Se–O–Se 125°).", "Learned potentials relaxed some other structures of this formula and put them higher, and DFT didn't calculate them, so one may still be lower.", "No moments survive from a start with parallel spins.", "The band gap is indirect, from the zone-boundary point k = (0, 0.5, 0.5) to Γ. The least direct gap lies at Γ. Here k is in the reciprocal axes of the conventional cell."]}, "run_times": {"relaxation_and_ground_state": ["The learned potential PET-MAD, first guess at the structure, which DFT may not use (22 atoms): 10 s on 4 vCPUs (AMD EPYC).", "r²SCAN single point, 2 runs (22 atoms): 10 s (36 k-points, spin-polarised) and 18 s (140 k-points) on 16 vCPUs (AMD EPYC).", "r²SCAN relaxation (22 atoms, 36 k-points, 6 steps): 12 s on 16 vCPUs (AMD EPYC).", "r²SCAN single point with band energies, 2 runs (22 atoms, 36 k-points): 8 s (bands at 14 k-points) and 16 s (bands at 125 k-points) on 16 vCPUs (AMD EPYC).", "Together these used 18 vCPU-minutes."]}}